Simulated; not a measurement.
{"formula": "MgRhF6", "space_group": "P312", "property": "dielectric response", "method": {"name": "r²SCAN finite displacements for the vibrations and the Born charges, by forces and Berry phases, and HSE06 perturbation theory for the electronic permittivity, at 0 K, in its magnetic order", "program": "dft", "known_error": "In our tests of this method on magnetic insulators in which HSE06 gave a value, most of them with a U, the electronic permittivity was typically 5% from the measured one (12 crystals, whose mean errors reached 10%), and the static one typically 7% (15, many measured at room temperature, whose mean errors reached 21%), but no tested crystal had a moment on a 4d or 5d metal."}, "notes": ["Perturbation theory here doesn't take r²SCAN with spin, so the electronic permittivity is HSE06's, on the same structure.", "The indices and the reflectance, at normal incidence, hold well below the gap and above the vibrations, and the polarisability is by Clausius and Mossotti's relation. A single permittivity is a mean over directions, and the single index and the reflectance follow from the mean electronic permittivity. The principal indices are listed lowest first, and the birefringence is their spread.", "Tensors have x along a and y in the plane of a and b, and a Born tensor is that of the atom at its site's listed position, with a row for each direction of the field.", "The listed frequencies are harmonic, at Γ and transverse, with each degenerate set given once. Stability away from Γ wasn't calculated.", "The static permittivity is for a cell that keeps its shape, so it leaves out any part from a piezoelectric strain.", "The remaining notes are on the crystal's structure and ground state.", "r²SCAN can choose the wrong magnetic order, or give one to a crystal that really has none."], "caution": "Some of these results are doubtful; see the notes after them.", "structure": {"cell": {"a": 4.826, "c": 4.605}, "sites": [["Mg", "1a", 0, 0, 0], ["Rh", "1d", "1/3", "2/3", 0.5], ["F", "6l", 0.0154, 0.344, 0.2537]], "relaxed_in": "r²SCAN", "starting_structure": "a calculated one from the Alexandria database"}, "values": {"static_permittivity": 5.53, "electronic_permittivity": 2.63, "ionic_permittivity": 2.9, "refractive_index": 1.62, "principal_refractive_indices": [1.614, 1.614, 1.636], "birefringence": 0.022, "reflectance_below_the_gap": 0.056, "electronic_polarisability_Å3_per_formula_unit": 7.8, "static_permittivity_tensor": [[5.3, 0, 0], [0, 5.3, 0], [0, 0, 6.0]], "electronic_permittivity_tensor": [[2.6, 0, 0], [0, 2.6, 0], [0, 0, 2.68]], "born_charges_e": [{"site": "Mg", "mean": 2.57, "tensor": [[2.44, 0, 0], [0, 2.44, 0], [0, 0, 2.83]]}, {"site": "Rh", "mean": 3.56, "tensor": [[3.59, 0, 0], [0, 3.59, 0], [0, 0, 3.52]]}, {"site": "F", "mean": -1.02, "tensor": [[-0.55, -0.24, -0.14], [-0.23, -1.46, -0.68], [-0.15, -0.66, -1.06]]}], "infrared_active_frequencies_cm-1": [138, 181, 193, 248, 258, 306, 350, 374, 388, 560, 577], "permittivity_that_each_adds": [0.06, 0.26, 0.05, 0.43, 0.17, 0.01, 0.63, 0.4, 0.01, 0.61, 0.27], "other_optical_frequencies_cm-1": [285, 333, 614], "highest_polar_longitudinal_frequency_cm-1": 684}, "ground_state": {"method": "r²SCAN", "program": "dft", "energy_above_hull_meV_per_atom": 15, "magnetic_order": "antiferromagnetic"}, "notes_on_the_results": {"notes": ["Of the 2.90 that the ions add to the mean permittivity, 0.63 comes from the vibration at 350 cm⁻¹ (kinetic energy 60% F and 40% Mg), 0.61 from that at 560 cm⁻¹ (71% F and 29% Rh) and 0.43 from that at 248 cm⁻¹ (75% F and 25% Mg). The lowest vibration that adds 0.1 or more is at 181 cm⁻¹ (80% F and 19% Mg), and adds 0.26. The polar vibrations' mean frequency, weighted by what each adds and taken over inverse squares, is 309 cm⁻¹. That leaves out those under 181 cm⁻¹, which together add only 0.06.", "The lowest optical vibration's kinetic energy is 94% F, and the highest one's 100% F.", "Where the gap without exact exchange is narrow or closed, as it is here, HSE06's electronic permittivity can be far off.", "For comparison, the crystal was relaxed again and calculated wholly in PBEsol, with a U of 3.5 eV on Rh. Its volume there is 1.0% larger. Its gap on the k-mesh is then 1.00 eV. That gives a mean electronic permittivity of 3.03 and a static one of 5.99, with the lowest vibration at 132 cm⁻¹. That relaxation, and any run in PBEsol with phonons or Berry phases, count in this record's times, but not in its values.", "The remaining notes are on the crystal's structure and ground state.", "The crystal lies 15 meV per atom above another structure of this formula, one from the Materials Project in space group R-3.", "Without a U, the gap in r²SCAN of a compound with moments on an open d shell can be several times too narrow.", "The ground state leaves out spin–orbit coupling, which is strong on Rh, and can change or remove the moments, and with them the order and any gap."]}, "run_times": {"this_property": ["r²SCAN finite-difference Γ-point phonons with their ground state (16 atoms, 256 k-points, spin-polarised): 9.4 min on 16 vCPUs (Intel Xeon).", "r²SCAN single point with Berry-phase polarisation, 9 runs (16 atoms, 256 k-points, spin-polarised): 12 to 69 s each on 16 vCPUs (Intel Xeon), summing to 7.4 min.", "HSE06 single point (16 atoms, 48 k-points, spin-polarised): 28 s on 16 vCPUs (Intel Xeon).", "HSE06 DFPT permittivity and Born charges with their ground state (16 atoms, 48 k-points, further k-points of its own for the field's response, spin-polarised): 3.5 min on 32 vCPUs (Intel Xeon).", "PBEsol+U single point, 5 runs (16 atoms, spin-polarised): from 7 s (32 k-points, light settings) to 17 s (256 k-points) on 4 vCPUs, summing to 50 s.", "PBEsol+U search for the lowest filling of the orbitals, 2 runs (16 atoms, 18 k-points, spin-polarised, light settings): 5 to 28 s each on 4 vCPUs (AMD EPYC).", "PBEsol+U relaxation (16 atoms, 75 k-points, spin-polarised, 5 steps): 18 s on 4 vCPUs (AMD EPYC).", "PBEsol+U single point with band energies (16 atoms, 256 k-points, bands at 98 k-points, spin-polarised): 17 s on 16 vCPUs (AMD EPYC).", "PBEsol+U single point with band energies (16 atoms, 256 k-points, bands at 22 k-points, spin-polarised): 35 s on 4 vCPUs (AMD EPYC).", "PBEsol+U DFPT Γ-point phonons, permittivity and Born charges with their ground state (16 atoms, 150 k-points, further k-points of its own for the field's response, spin-polarised): 2.7 min on 16 vCPUs (Intel Xeon).", "Together these used 7.4 vCPU-hours."]}}